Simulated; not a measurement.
{"reaction": "InMe2(StBu) → InMe2 + StBu", "what": "Loss of StBu from (tert-butanethiolato)dimethylindium as a radical, in the gas", "ligands": {"Me": "methyl", "StBu": "tert-butanethiolato"}, "about": "Each species is calculated as one uncharged molecule in vacuum, in its lowest form found, whatever its form in a real solid, liquid or vapour. Molecules are chosen to fill series, and some have never been made.", "series": ["Loss of StBu from MMe2(StBu) as a radical, in the gas", "Loss of X from InMe2X as a radical, in the gas"], "method": {"program": "The DFT code, in Gaussian basis sets, with all electrons and scalar relativity (X2C).", "structures": "Shapes, conformers and spins were searched with the learned potential OrbMol-v2. The lowest few of each spin were then relaxed in PBE0-D3(BJ), which also gave the harmonic vibrations. That used x2c-TZVPPall on C and H, and the energies' basis on other atoms.", "energies": "Single points on those structures, each with a search for lower electronic states, in x2c-TZVPPall (quadruple zeta from K on) with added diffuse functions, and with no counterpoise correction. Open shells are unrestricted, and so is a singlet where that lowers it. Each species has the spin that is lowest in ωB97M-V, which is the main method. ωB97M(2) is a double hybrid.", "CCSD(T)": "On restricted Hartree–Fock orbitals, in x2c-TZVPPall, plus MP2's change on going to x2c-QZVPPall with added diffuse functions. Hf to Hg instead have cc-pwCVTZ-PP and cc-pwCVQZ-PP, with core potentials. The valence is correlated, with any shells just under it, and the rest is frozen. It isn't extrapolated to a complete basis.", "thermal_terms": "An ideal gas at 1 bar, of rigid rotors with PBE0-D3(BJ)'s unscaled harmonic vibrations. The entropy of modes under about 100 cm⁻¹ is damped by Grimme's formula. Only one conformer counts, so entropies and free energies of floppy molecules are rough. All the methods share these terms, and the spin–orbit shift.", "charges_and_bond_orders": "Intrinsic charges and spin populations come from the DFT code's own form of intrinsic atomic orbitals, and bond orders are Wiberg–Mayer indices in similar orbitals.", "spin_orbit_coupling": "Its shift is that of self-consistent two-component PBE0, in a triple-zeta basis with spin–orbit core potentials on heavy atoms. A light degenerate radical has its first-order lowering instead, and a free F, Cl or Br atom has its hydride's shift plus that lowering (an atom's from the DFT code's built-in PBE atom)."}, "check_against_measurements": "This reaction counts as unchecked, as the check had too few cases like it. On 36 measured main-group bond enthalpies (nearly all to H, halogens or alkyls, and none of them to Ga or In), ωB97M-V is off by a mean of 10 kJ/mol (3.1%), and passes the marks that were set beforehand.", "check_of_the_search": "Of 139 random reactions that were searched again, with 2.5 times the effort and other random starts, 0 of 263 species and 2 of 32 saddles came out over 4 kJ/mol lower. The largest fall in a barrier was 41 kJ/mol (13%). The reaction enthalpies moved by a mean of 0.1 kJ/mol (0.04%). That leaves out 1 whose repeat hadn't ended.", "products_less_reactants": {"enthalpy_at_298_K_kJ_per_mol": {"ωB97M-V": 313.6, "PBE0-D3(BJ)": 305.0, "r²SCAN-D4": 298.4, "ωB97M(2)": 315.9, "CCSD(T)": 313.8}, "agreement": "The 5 values agree on its sign. They span 17 kJ/mol, or 6% of ωB97M-V's.", "its_parts_kJ_per_mol": {"ωB97M-V electronic energy": 325.2, "spin–orbit shift": -2.3, "PBE0-D3(BJ) zero-point energy": -10.4, "heating to 298 K": 1.1}, "PBE0-D3(BJ)_entropy_at_298_K_J_per_mol_K": 184, "ωB97M-V_Gibbs_energy_at_1_bar_kJ_per_mol": {"298 K": 259, "500 K": 219, "700 K": 179}, "D3(BJ)_dispersion's_part_of_PBE0's_value_kJ_per_mol": 14.6}, "the_broken_bond_in_PBE0-D3(BJ)": {"ligand": "StBu", "distances_Å": {"In–S": 2.398}, "bond_order": 1.04, "relaxed_force_constant_N_per_m": 166, "ligand's_intrinsic_charge_e": -0.25, "ligand's_Bader_charge_e": -0.48, "electronic_energy_to_part_the_unrelaxed_fragments_kJ_per_mol": 320, "their_relaxation_afterwards_kJ_per_mol": {"the rest": -3, "the ligand": -2}}, "ceilings_on_the_rate": {"method": "A rough ceiling, as no path was searched: the equilibrium constant, times the rate at which the two products would rejoin if every collision of hard spheres 5 Å across did so, and at most kT/h. A barrier to rejoining, a change of spin or the need to line up makes the real rate lower, perhaps by powers of ten. It's the forward rate alone, in the high-pressure limit, so a small molecule at a reactor's pressure can be far slower, and a surface far faster. The rates aren't checked against measurements, and an error of 10 kJ/mol changes one 8-fold at 300 °C. The methods share their entropies, whose error can be tenfold too, and isn't in the spread.", "200 °C": {"log10_of_the_rate_per_s": {"ωB97M-V": -15.0, "PBE0-D3(BJ)": -14.1, "r²SCAN-D4": -13.4, "ωB97M(2)": -15.3, "CCSD(T)": -15.1}, "spread_across_methods_in_powers_of_ten": 1.9, "in_ωB97M-V": {"set_by": "the products' parting", "ΔH_kJ_per_mol": 312, "log10_of_the_prefactor_of_exp(−ΔH/RT)_per_s": 19.4}}, "300 °C": {"log10_of_the_rate_per_s": {"ωB97M-V": -9.0, "PBE0-D3(BJ)": -8.2, "r²SCAN-D4": -7.6, "ωB97M(2)": -9.2, "CCSD(T)": -9.0}, "spread_across_methods_in_powers_of_ten": 1.6, "in_ωB97M-V": {"set_by": "the products' parting", "ΔH_kJ_per_mol": 311, "log10_of_the_prefactor_of_exp(−ΔH/RT)_per_s": 19.4}}, "400 °C": {"log10_of_the_rate_per_s": {"ωB97M-V": -4.7, "PBE0-D3(BJ)": -4.0, "r²SCAN-D4": -3.5, "ωB97M(2)": -4.9, "CCSD(T)": -4.7}, "spread_across_methods_in_powers_of_ten": 1.4, "in_ωB97M-V": {"set_by": "the products' parting", "ΔH_kJ_per_mol": 310, "log10_of_the_prefactor_of_exp(−ΔH/RT)_per_s": 19.4}}}, "species": [{"species": "InMe2(StBu)", "name": "(tert-butanethiolato)dimethylindium", "formula": "C6H15InS", "spin": "singlet", "starts_relaxed": {"by the learned potential": 32, "by DFT, until clearly higher": 1}, "in_PBE0-D3(BJ)": {"bonds_to_the_centre": [{"ligand": "Me", "count": 2, "distances_Å": {"In–C": 2.151}, "bond_order": 0.87, "relaxed_force_constant_N_per_m": 193, "ligand's_intrinsic_charge_e": -0.3}, {"ligand": "StBu", "count": 1, "distances_Å": {"In–S": 2.398}, "bond_order": 1.04, "relaxed_force_constant_N_per_m": 166, "ligand's_intrinsic_charge_e": -0.25}], "angles_degrees": {"C–In–C": [126], "C–In–S": [111, 122]}, "centre's_charge_e": {"intrinsic": 0.86, "Bader": 1.23}, "dipole_moment_D": 1.96, "highest_filled_level_eV": -6.52, "orbital_gap_eV": 5.65, "zero_point_energy_kJ_per_mol": 510.3, "entropy_at_298_K_J_per_mol_K": 486, "strongest_harmonic_infrared_bands_[cm⁻¹,km/mol]": [[745, 92], [1186, 49], [3042, 58], [3117, 48], [3139, 60]], "atoms_Å": "In 0.000 0.000 0.000; C -1.311 -0.927 1.431; H -2.148 -1.405 0.921; H -1.696 -0.185 2.129; H -0.773 -1.695 1.990; C 1.037 -0.984 -1.613; H 0.498 -1.882 -1.913; H 2.031 -1.278 -1.270; H 1.153 -0.329 -2.475; C 0.739 2.972 -2.223; C 1.383 3.043 -0.847; C 1.592 4.500 -0.450; C 2.717 2.312 -0.837; S 0.243 2.346 0.431; H 1.391 3.441 -2.968; H 0.571 1.938 -2.529; H -0.221 3.488 -2.230; H 0.645 5.041 -0.432; H 2.254 4.988 -1.172; H 2.046 4.575 0.539; H 3.409 2.786 -1.540; H 2.601 1.270 -1.138; H 3.165 2.336 0.157"}}, {"species": "InMe2", "name": "dimethylindium", "formula": "C2H6In", "spin": "doublet", "⟨S²⟩_in_ωB97M-V": 0.754, "starts_relaxed": {"by the learned potential": 16, "by DFT, until clearly higher": 1}, "in_PBE0-D3(BJ)": {"bonds_to_the_centre": [{"ligand": "Me", "count": 2, "distances_Å": {"In–C": 2.196}, "bond_order": 0.87, "relaxed_force_constant_N_per_m": 154, "ligand's_intrinsic_charge_e": -0.31}], "angles_degrees": {"C–In–C": [118]}, "centre's_charge_e": {"intrinsic": 0.63, "Bader": 0.77}, "centre's_intrinsic_spin_population": 0.71, "dipole_moment_D": 0.25, "highest_filled_level_eV": -4.88, "orbital_gap_eV": 2.68, "zero_point_energy_kJ_per_mol": 181.3, "entropy_at_298_K_J_per_mol_K": 340, "strongest_harmonic_infrared_bands_[cm⁻¹,km/mol]": [[467, 48], [718, 47], [3043, 39], [3134, 24], [3164, 14]], "atoms_Å": "In 0.000 0.000 0.000; C 1.225 0.946 -1.559; H 1.843 1.720 -1.097; H 1.878 0.186 -1.992; H 0.613 1.384 -2.345; C 0.968 -0.555 1.892; H 0.259 -0.539 2.718; H 1.372 -1.564 1.794; H 1.788 0.138 2.093"}}, {"species": "StBu", "name": "tert-butanethiyl radical", "formula": "C4H9S", "smiles": "CC(C)(C)[S]", "spin": "doublet", "⟨S²⟩_in_ωB97M-V": 0.753}], "run_times": ["search over shapes, conformers and spins, with the learned potential OrbMol-v2, 3 runs (9 to 23 atoms): 17 to 152 s each on 4 vCPUs (AMD EPYC).", "PBE0-D3(BJ) relaxations and vibrations, in the DFT code (23 atoms): 266 s on 8 vCPUs (AMD EPYC).", "single points in four functionals, with PBE0's charges and bond orders, in the DFT code (23 atoms): 149 s on 8 vCPUs (AMD EPYC).", "PBE0-D3(BJ) relaxations and vibrations, in the DFT code, 2 runs (9 to 14 atoms): 76 to 130 s each on 4 vCPUs (AMD EPYC).", "single points in four functionals, with PBE0's charges and bond orders, in the DFT code, 2 runs (9 to 14 atoms): 70 to 138 s each on 4 vCPUs (AMD EPYC).", "PBE0 single points without and with spin–orbit coupling, in the DFT code (23 atoms): 26 s on 8 vCPUs (AMD EPYC).", "CCSD(T) in a triple-zeta basis, and MP2 in a quadruple-zeta one, in the DFT code (23 atoms): 399 s on 32 vCPUs (AMD EPYC).", "PBE0 single points without and with spin–orbit coupling, in the DFT code, 2 runs (9 to 14 atoms): 22 to 82 s each on 4 vCPUs (AMD EPYC).", "CCSD(T) in a triple-zeta basis, and MP2 in a quadruple-zeta one, in the DFT code (9 atoms): 49 s on 8 vCPUs (AMD EPYC).", "CCSD(T) in a triple-zeta basis, and MP2 in a quadruple-zeta one, in the DFT code (14 atoms): 287 s on 16 vCPUs (AMD EPYC).", "PBE0-D3(BJ) single points of the two unrelaxed fragments, in the DFT code (9 atoms): 15 s on 8 vCPUs (AMD EPYC)."]}